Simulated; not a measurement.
{"series": "recombinative desorption, as the face changes (reaction: Cl* + H* → HCl(g); crystal: AlN; cover of the other sites: H)", "what_changes": "the face", "about": "These values are gathered from the members' own records, and the series may have further members that aren't given here. A pair of members is compared in the methods that have both. The methods disagree on it if two put it in opposite orders, each by more than any stated margin, and it's otherwise too close to tell if one is within that margin. Signs are counted likewise. A percentage is null where the mean size is within the margin. Agreement between methods doesn't show that they're right.", "quantities": [{"quantity": "the reaction energy, in eV", "methods_and_checks": ["Plane-wave PAW DFT on slabs in the DFT code, with no zero-point terms. A learned potential proposed the structures, r²SCAN+rVV10 converged them, and any other method is a single point on those. This sort of step missed our check against measurements. Against 6 measured barriers to the desorption of H₂ from Si, Ge and diamond, and of HCl and HBr from Ge, with zero-point terms added and the lowest of our mechanisms for each, r²SCAN+rVV10 was off by 0.33 eV on average (15% of their mean size), and too high in 4. On the same structures the error was 0.34 eV (15%) in HSE06-D3(BJ), 0.43 eV (19%) in rev-vdW-DF2, 0.49 eV (21%) in RPBE. Of 8 differences over 0.3 eV between those cases, r²SCAN+rVV10 had the right sign in 8, and was off by 0.63 eV (39%) on average. Most of the references rest on desorption peaks with an assumed prefactor, and are uncertain by about 15%. The largest misses, on diamond, are each for one mechanism. RPBE has no dispersion term, so can put a state that dispersion binds, as it does a large adsorbed molecule, far too high. The methods' agreement is therefore also counted without it."], "members": [{"member": "(0001), at two neighbouring top atoms (Al–Cl and Al–H), with one top atom in four uncovered", "r²SCAN+rVV10": 4.25, "HSE06-D3(BJ)": 4.39, "rev-vdW-DF2": 3.96, "RPBE": 3.47, "ωB97M-V": 4.6}, {"member": "(0001)-2×2 with N adatoms, at an adatom and the nearest rest atom (N–H and Al–Cl)", "r²SCAN+rVV10": 4.96, "HSE06-D3(BJ)": 5.01, "rev-vdW-DF2": 4.66, "RPBE": 4.2, "ωB97M-V": 5.03}], "agreement": {"margin": 0.03, "all methods but RPBE": {"on_each_member's_sign": {"agree": 2, "disagree": 0}, "on_each_pair's_order": {"agree": 1, "disagree": 0}}, "all methods": {"on_each_member's_sign": {"agree": 2, "disagree": 0}, "on_each_pair's_order": {"agree": 1, "disagree": 0}}, "HSE06-D3(BJ) against r²SCAN+rVV10": {"on_each_member's_sign": {"agree": 2, "disagree": 0}, "on_each_pair's_order": {"agree": 1, "disagree": 0}, "mean_difference": 0.095, "mean_absolute_difference_as_percent_of_the_mean_size": 2.1, "mean_absolute_difference_in_changes_between_members_as_percent_of_their_mean_size": 12.7}, "rev-vdW-DF2 against r²SCAN+rVV10": {"on_each_member's_sign": {"agree": 2, "disagree": 0}, "on_each_pair's_order": {"agree": 1, "disagree": 0}, "mean_difference": -0.295, "mean_absolute_difference_as_percent_of_the_mean_size": 6.4, "mean_absolute_difference_in_changes_between_members_as_percent_of_their_mean_size": 1.4}, "ωB97M-V against r²SCAN+rVV10": {"on_each_member's_sign": {"agree": 2, "disagree": 0}, "on_each_pair's_order": {"agree": 1, "disagree": 0}, "mean_difference": 0.21, "mean_absolute_difference_as_percent_of_the_mean_size": 4.6, "mean_absolute_difference_in_changes_between_members_as_percent_of_their_mean_size": 39.4}, "RPBE against r²SCAN+rVV10": {"on_each_member's_sign": {"agree": 2, "disagree": 0}, "on_each_pair's_order": {"agree": 1, "disagree": 0}, "mean_difference": -0.77, "mean_absolute_difference_as_percent_of_the_mean_size": 16.7, "mean_absolute_difference_in_changes_between_members_as_percent_of_their_mean_size": 2.8}}}]}